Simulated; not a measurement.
{"formula": "RbMn2Br6", "space_group": "C2/m", "property": "magnetic ground state among collinear orders", "method": {"name": "r²SCAN+U+rVV10 (U = 1.7 eV on Mn)", "program": "dft", "known_error": "On oxides and halides with a U in our tests, it told rightly whether a magnet has a net moment or is an antiferromagnet in 158 of 184, missed measured ordered moments by 0.3 μB on average, and gave an order to 10 of 11 that really have none. Its competing phases and elements may have used any of our builds. Put on one zero, their energies agreed within 0.13 meV per atom in nine of ten, but about one magnetic run in fifty ended in another state."}, "notes": ["The moments are spins alone, and a site's is that within a sphere whose radius is about 0.4 of its atom's shortest bond.", "A label such as Br1 counts that element's sites, in the structure's order.", "In our tests on five chlorides and bromides, the gap in r²SCAN with a U was up to 1.5 eV too narrow."], "caution": "Some of these results are doubtful; see the notes after them.", "values": {"magnetic_order": "antiferromagnetic", "kind_of_order_is_decided_in_this_method": true, "net_moment_μB_per_formula_unit": 0.0, "site_moments_μB": {"Mn": [4.26, -4.26], "Br1": [0.06, -0.06], "Br3": [0.04, -0.04]}, "list_of_orders": [{"order": "the ground state's order (spins opposed in none of the Mn–Mn pairs at 3.86 Å, half at 3.96 Å, all at 5.71 Å and half at 8.51 Å)", "energy_meV_per_magnetic_atom": -9.6}, {"order": "parallel spins", "energy_meV_per_magnetic_atom": 0}, {"order": "spins opposed in none of the Mn–Mn pairs at 3.86 Å, all at 3.96 Å, none at 5.71 Å and all at 8.51 Å", "energy_meV_per_magnetic_atom": 2.0}, {"order": "spins opposed in none of the Mn–Mn pairs at 3.86 Å, none at 3.96 Å, none at 5.71 Å and all at 8.51 Å", "energy_meV_per_magnetic_atom": 8.0}]}, "structure": {"cell": {"a": 11.942, "b": 5.665, "c": 10.148, "beta": 116.2}, "sites": [["Rb", "2a", 0, 0, 0], ["Mn", "4i", 0.1801, 0, 0.5769], ["Br", "4i", 0.0159, 0, 0.6744], ["Br", "4i", 0.3152, 0, 0.4393], ["Br", "4i", 0.3424, 0, 0.8353]], "relaxed_in": "r²SCAN+U+rVV10 (U = 1.7 eV on Mn)", "starting_structure": "a calculated one from the Alexandria database"}, "ground_state": {"method": "r²SCAN+U+rVV10", "program": "dft", "energy_above_hull_meV_per_atom": 91}, "notes_on_the_results": {"notes": ["By their coarse meshes of k-points, the list's energies can be several meV off.", "Spins are parallel out to 3.87 Å, and opposed in half of the Mn–Mn pairs at 3.94 Å and in all at 5.66 Å. The spins form alternating (1 1 −2) layers, 3.8 Å apart. The pairs that Br bridges at over 140° are Mn–Br–Mn at 5.66 Å (172°), all opposed.", "This is the lowest state found from ten collinear starts. The list's distances and energies, per Mn, are from rougher runs with fewer k-points, on the structure relaxed from parallel spins. With the two compared states relaxed and with the full k-points, this state lies 11.4 meV per Mn below parallel spins. The list leaves out further states, from +8.9 up. In the list, the states at 0 and +2.0 are metals.", "The electrons with a U may settle in several states, and this is the lowest that a search found in this cell."]}}